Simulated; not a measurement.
{"formula": "K3Lu(PO4)2", "space_group": "P2_1/m", "property": "band gap under pressure", "method": {"name": "r²SCAN, from cells of slightly less and more volume with the shape and atoms relaxed, at 0 K", "program": "dft", "known_error": "In our tests of r²SCAN on nine mostly stiff crystals without moments, the gap's dE/d ln V was on average 1.0 eV from the measured one and its dE/dP 7 meV per GPa, though a soft crystal's error per GPa can be many times that."}, "notes": ["The remaining notes are on the crystal's structure and ground state.", "The gap in r²SCAN is typically 20 to 30% too narrow, by our tests."], "values": {"gap_slope_with_pressure_meV_per_GPa": 99.0, "gap_slope_with_log_volume_eV": -5.69, "least_direct_gap_slope_with_log_volume_eV": -5.34, "hydrostatic_bulk_modulus_GPa": 57.5}, "structure": {"cell": {"a": 7.359, "b": 5.597, "c": 9.274, "beta": 90.89}, "sites": [["K", "2e", 0.0029, 0.25, 0.1915], ["K", "2e", 0.2962, 0.25, 0.9202], ["K", "2e", 0.8644, 0.25, 0.5862], ["Lu", "2e", 0.5078, 0.25, 0.2871], ["P", "2e", 0.3173, 0.25, 0.5726], ["P", "2e", 0.726, 0.25, 0.9077], ["O", "2e", 0.2122, 0.25, 0.4269], ["O", "2e", 0.519, 0.25, 0.5335], ["O", "2e", 0.6672, 0.25, 0.067], ["O", "2e", 0.9326, 0.25, 0.8962], ["O", "4f", 0.2693, 0.0254, 0.662], ["O", "4f", 0.3519, 0.525, 0.1686]], "relaxed_in": "r²SCAN", "starting_structure": "a calculated one from the Materials Project"}, "ground_state": {"method": "r²SCAN", "program": "dft", "energy_above_hull_meV_per_atom": 0, "band_gap_eV": 6.01, "magnetic_order": "none"}, "notes_on_the_results": {"notes": ["With 2% less and more volume (steps of 0.02 in ln V), and the shape and atoms relaxed, the pressure changes by +1.26 and −1.04 GPa, which is a bulk modulus of 57.5 GPa. Each 1% of volume changes a by 0.52%, b by 0.30% and c by 0.18%, and the angles too.", "The r²SCAN gap changes by +109 meV when squeezed and by −118 meV when stretched, so dE/d ln V is −5.69 eV and dE/dP is 99.0 meV per GPa.", "The least direct gap changes by +111 meV when squeezed and by −102 meV when stretched, so its dE/d ln V is −5.34 eV and its dE/dP is 92.8 meV per GPa."]}, "run_times": {"this_property": ["r²SCAN relaxation in a fixed cell, 9 runs (28 atoms, 100 k-points): from 29 s to 46 s (both of those: 5 steps) on 16 vCPUs (Intel Xeon), summing to 5.9 min.", "r²SCAN single point with band energies, 3 runs (28 atoms, 24 k-points, bands at 33 k-points): 11 to 21 s each on 16 vCPUs (Intel Xeon), summing to 46 s.", "Together these used 1.8 vCPU-hours."]}}